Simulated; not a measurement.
{"formula": "Na3HfF7", "space_group": "Cm", "property": "effective masses", "method": {"name": "r²SCAN without spin–orbit coupling or phonons, as the bare bands' conductivity masses, averaged over each edge's carriers at 300 K", "program": "The DFT code and BoltzTraP2 26.3.1", "known_error": "We have no test on bands as narrow as its holes', whose masses depend strongly on the functional, and whose real carriers often hop as small polarons, while in our tests the electrons' masses of 12 semiconductors were 8% off HSE06's."}, "notes": ["A carrier's mass is the harmonic mean over directions.", "The distance to the next band is the least at one k-point, among the states within 0.1 eV of the edge.", "A density-of-states mass gives the effective density of states at 300 K, and can lie under the conductivity mass where a band isn't parabolic.", "Coordinates of k are in the reciprocal axes of the conventional cell.", "The remaining notes are on the crystal's structure and ground state.", "The gap of a halide in r²SCAN is typically 25 to 35% too narrow, by our tests."], "values": {"electron_mass_mₑ": 0.64, "electron_masses_by_direction_mₑ": {"at 14° from a": 0.62, "along b": 0.64, "at 14° from the normal to the ab plane": 0.65}, "electron_density_of_states_mass_mₑ": 0.63, "effective_density_of_conduction_states_at_300_K_per_cm3": 1.3e+19, "conduction_bottom_at": "Γ", "distance_to_the_next_conduction_band_eV": 0.69, "hole_mass_mₑ": 7.2, "hole_masses_by_direction_mₑ": {"at 18° from the normal to the ab plane": 5.6, "along b": 6.3, "at 18° from a": 13}, "hole_density_of_states_mass_mₑ": 6.3, "effective_density_of_valence_states_at_300_K_per_cm3": 3.9e+20, "valence_top_at": "zone-boundary point k = (0, 0, 0.5)", "distance_to_the_next_valence_band_eV": 0.1}, "structure": {"cell": {"a": 7.568, "b": 7.704, "c": 6.193, "beta": 124.07}, "sites": [["Na", "2a", 0, 0, 0], ["Na", "4b", 0.0234, 0.2692, 0.5591], ["Hf", "2a", 0.469, 0, 0.0208], ["F", "2a", 0.1396, 0, 0.7593], ["F", "2a", 0.3607, 0, 0.2621], ["F", "2a", 0.662, 0, 0.8855], ["F", "4b", 0.1724, 0.3252, 0.2989], ["F", "4b", 0.3912, 0.2311, 0.8203]], "relaxed_in": "r²SCAN", "starting_structure": "a calculated one from the Materials Project"}, "ground_state": {"method": "r²SCAN", "program": "dft", "energy_above_hull_meV_per_atom": 15, "magnetic_order": "none"}, "run_times": {"this_property": ["r²SCAN single point with band energies (11 atoms, 60 k-points, bands at 109 k-points): 15 s on 4 vCPUs (AMD EPYC).", "r²SCAN single point with band energies, 4 runs (11 atoms, 60 k-points): from 11 s (bands at 142 k-points) to 35 s (bands at 294 k-points) on 16 vCPUs (Intel Xeon), summing to 88 s.", "BoltzTraP2, band interpolation and Boltzmann transport (11 atoms, 4 bands, 505 irreducible k-points): 8 s on 4 vCPUs (AMD EPYC).", "Together these used 25 vCPU-minutes."]}}